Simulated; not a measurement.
{"formula": "NaSrAs", "space_group": "Pnma", "property": "orbital make-up of the electronic states", "method": {"name": "r²SCAN+rVV10, with Löwdin's projections of the states", "program": "our DFT code", "known_error": "In our tests on 61 crystals, our DFT code and VASP agreed within 0.05 eV on a centre and 1 point on a share nine times in ten, but another choice of orbitals often changes a share by 10 to 60% of itself, and typically moves a centre by 0.1 eV, or by 0.3 for an early metal's d and 0.7 for a metal's p."}, "notes": ["Our DFT code projects the states on free atoms' orbitals, made orthogonal by Löwdin's method, and our own script averages over energy, so counts and shares are approximate.", "A shell's centre is the mean energy of the middle 80% of its filled states, over all its element's atoms, and its marks are the means around their 10% and 90% points. Its count includes its share of the bonds, so a formally empty shell has one too.", "Energies are from the valence-band top, and states are counted down to −17 eV. A shell may have gaps between its marks, so its centre is a mean and needn't be a level. Weight in a distant band can pull a mark far out, and the centre too.", "The shares of the highest filled and the lowest empty state are means over any states that are degenerate with them. Those within 0.3 eV can differ, since a flatter band nearby can outweigh that state.", "The rest of the states lies in shells that aren't named, such as most elements' outer s, or in no orbital, as between the atoms. At the lowest empty state it is so large that the named shells are a poor description. Most metals' empty p shells aren't projected on, so their neighbours' counts and shares take in part of that weight.", "The empty d shell of Sr is projected on for the shares, and not for the counts.", "The d shell of Sr is wide enough to take in part of the neighbours' states, so its weight in the filled states can be too high.", "The remaining notes are on the crystal's structure and ground state.", "The gap in r²SCAN+rVV10 is typically 20 to 30% too narrow, by our tests."], "structure": {"cell": {"a": 7.79, "b": 4.584, "c": 9.001}, "sites": [["Na", "4c", 0.1369, 0.25, 0.0614], ["Sr", "4c", 0.0353, 0.25, 0.6822], ["As", "4c", 0.2501, 0.25, 0.38]], "relaxed_in": "r²SCAN+rVV10", "starting_structure": "a guess, made by putting other elements into another crystal's structure, and relaxing or resizing it with learned potentials"}, "values": {"filled_shells": {"As 4s": {"electrons_per_atom": 1.8, "centre_eV": -9.18, "lower_mark_eV": -9.4, "upper_mark_eV": -8.8}, "As 4p": {"electrons_per_atom": 4.9, "centre_eV": -1.09, "lower_mark_eV": -2.1, "upper_mark_eV": -0.5}}, "shares_within_0.3_eV_of_the_valence_band_top_percent": {"As 4p": 85, "Sr 4d": 12, "the rest": 3}, "shares_within_0.3_eV_of_the_conduction_band_bottom_percent": {"Sr 4d": 50, "As 4s": 14, "As 4p": 4, "the rest": 32}, "shares_of_the_highest_filled_state_percent": {"As 4p": 88, "Sr 4d": 10, "the rest": 2}, "shares_of_the_lowest_empty_state_percent": {"As 4s": 35, "Sr 4d": 4, "As 4p": 2, "the rest": 59}}, "ground_state": {"method": "r²SCAN+rVV10", "program": "our DFT code", "energy_above_hull_meV_per_atom": 8, "magnetic_order": "none"}, "notes_on_the_results": {"notes": ["The remaining notes are on the crystal's structure and ground state.", "The crystal lies 8 meV per atom above another structure of this formula, a measured one (COD 8104016) in space group P-62m."]}, "run_times": {"this_property": ["Our DFT code, r²SCAN+rVV10 single point with density of states, 2 runs (12 atoms, 72 k-points, 504-point k-mesh for the density of states): 13 to 34 s each on 16 vCPUs.", "Of these, the runs added for the analysis of the shells (methods run: r²SCAN+rVV10) used 3.5 vCPU-minutes.", "Of these, the runs added for the analysis of the band edges (methods run: r²SCAN+rVV10) used 9.1 vCPU-minutes.", "A calculation may also rest on runs that weren't added for it."]}}